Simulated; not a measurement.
{"subject": "A step of wet etching: the Si–Si bond of Si(SiH₃)(OH)F–SiH₃, attacked in water by H₂O₂, as an oxidant, with 3 further water molecules", "context": "The cluster is a free molecule that stands for one site of silicon, with no lattice to hold it. The etchant is met in peroxide baths. Clusters and etchants are crossed systematically, so this needn't be a workable etch, and one step's rate isn't a film's etch rate.", "cluster_smiles": "O[Si:1](F)([SiH3])[SiH3:2]", "etchant_smiles": "[OH:3][OH:4]", "numbered_atoms": "1 is the centre, 2 leaves it, and 3 or an atom like it attacks, and parts from 4. Protons on N, O, S and halogens are free to move, so the names are of the starting forms.", "total_charge": 0, "method": {"search": "A learned potential (OrbMol-v2), with a correction for the solvent that we fitted to DFT, searched at random for the complexes, intermediates and saddles, with protons passing directly or by way of the other molecules. It kept only paths on which the named etchant breaks the named bond, though a water may bind the centre too, and which leave the cluster's other bonds whole. So an attack by another of the molecules, on another bond or on a capping group may be faster. Most of that search ran on a quicker network that we taught to copy the potential, which then refined the lowest. All structures are closed shells, so no path by way of radicals, or of the solid's own electrons and holes, was searched.", "structures_and_vibrations": "B3LYP-D4 in PySCF, in a C-PCM continuum of water with SMD's radii (but at least 2 Å for metals), then converged the lowest candidates, followed each saddle downhill to both its ends by relaxations in short steps, and gave the vibrations, by differences of its forces. Its basis is def2-SVP on H to F, and def2-TZVP on heavier atoms without the main groups' f functions, with diffuse functions on N, chalcogens and halogens. Every structure, vibration and energy here is from DFT or beyond. ", "energies": "Final energies are single points by PySCF, in the def2-TZVPD basis with density fitting, in SMD's continuum of water at 25 °C, with SMD18's radii for Br and I and at least 2 Å for each metal. Elements past Kr have def2's scalar-relativistic core potentials, and there is no other relativity, no spin–orbit coupling and no counterpoise correction. The second continuum is C-PCM, with 1.2 times the van der Waals radii (1.32 Å for H, and at least 2.4 Å for metals) and no surface tensions. The values in a vacuum are on the same structures. There most ions with two or more negative charges don't bind their last electrons, which only the basis holds in. CCSD(T) is a composite estimate of its basis limit in a vacuum, with ωB97M-V's solvation energy added: Hartree–Fock in quadruple zeta, MP2's correlation extrapolated from triple and quadruple zeta (both by PySCF), and Psi4's DLPNO-CCSD(T) less its local MP2 in triple zeta, with its normal cut-offs, but for a tight one on pairs and looser ones on triples. The bases are jun-cc-pV(n+d)Z for H, B to F and Al to Cl, cc-pwCVnZ for the d block, and aug-cc-pwCVnZ less its highest diffuse shell for the heavier p block, with core potentials from Cu on. The d block's outer cores and the heavier p block's d shells are correlated, and other cores are frozen. On 14 small reactions of ours, the local approximation was 0.014 eV (0.6% of their mean size) from canonical CCSD(T) on average, and at most 0.04 eV (3%), and bound every complex a little too weakly.", "charges_and_bond_orders": "Charges, Wiberg's bond orders (both in intrinsic atomic orbitals) and frontier levels are ωB97M-V's in SMD. Atoms are numbered by their lines in that point's own structure, and angles are in degrees.", "free_energies": "A free energy adds to each method's energy the zero-point and thermal terms of a rigid rotor and harmonic oscillator, with Grimme's free-rotor entropy for soft modes, at 1 mol/L. Each state is the lowest arrangement that was found for it, with no symmetry number or entropy of conformers, so values are for one bond. Changes of conformer and of hydrogen bonds, the moves of protons away from an intermediate's centre or within the reactants' and products' complexes, and a metal's uptake of water are all taken to be fast.", "barriers_and_rates": "The barrier is the largest rise in free energy along the path, from the separate reactants, their complex, or any intermediate that is reached before that rise's top. B3LYP-D4, with estimated thermal terms, judges which minima off the path are so reached. But where such a minimum seemed deep enough to raise the barrier, and its way in lay within about 30 kJ/mol of that top, ωB97M-V at 25 °C settles it for all methods. Every method's barrier is along the path that is lowest by ωB97M-V, which needn't be its own lowest. Rates are Eyring's, with no tunnelling or recrossing. The continuum is that of pure water at 25 °C at every temperature, which is a rough stand-in for a hot or concentrated bath, and its own entropy is counted in the energy. Bringing molecules together costs a gas's entropy here, so a barrier from the separate reactants probably grows too fast with temperature, by roughly 15 kJ/mol in 100 K, and these rates give no reliable activation energy."}, "known_errors": "These calculations missed their check against measurements, in every method. On 31 measured rates of molecules in water, ωB97M-V's barriers are 13 kJ/mol (17%) off on average, which is over a hundredfold in rate. It orders 49 of 53 clearly different pairs of molecules' rates rightly, but its differences are about as far off as the measured ones are large. Against 19 etch rates of Si, Ge and their compounds, each taken as one site's barrier, it's 27 kJ/mol (30%) off, and orders only 16 of 21 clear pairs rightly, so it doesn't predict selectivities. Its 22 activation energies are 30 kJ/mol (51%) too low on average. No molecule tested an oxidation, fluoride's attack on Si, or any bond of Si or Ge but Si–O, and nothing tested HfO₂, ZrO₂, a low-k film or any III–V compound but AlN. For Si–Si and Si–H bonds, ωB97M-V's barriers are 4 kJ/mol (5%) off on average against five etch rates of silicon, in baths with no oxidant. In our oxidations by peroxides, ωB97M-V is on average 14 kJ/mol (about 12% of the barrier) above CCSD(T) at 100 highest saddles whose O–O is over 1.7 Å, by up to 49, but on average level with it at 292 shorter ones. So a barrier with a long O–O is probably too high, and its choice between two mechanisms with unlike O–O lengths is unreliable. The products' complex is the lowest oxidised form that was found, which may lie further steps beyond the last saddle. In our own tests, three new searches in place of the one, with an earlier and less thorough way of following them up, moved 102 barriers by 4 kJ/mol (6%) on average, 13 of them by over 10, and by at most 26. Converging and vibrating the structures again in a triple-zeta basis on every atom moved 21 smaller cases' barriers by 1.2 kJ/mol (1.4%) on average, and by at most 4. The forces leave out the grid's response. Adding it, on a finer grid, moved 34 structures' free energies by 0.3 kJ/mol on average (0.4% of a typical barrier), and by at most 3.", "separate_reactants": {"about": "The zero of every level is the cluster alone at 1 mol/L, and the etchant together with its waters at 1 mol/L, each in the continuum.", "cluster": {"centre": "Si2", "centre's_charge": 1.12, "centre's_neighbours": [{"atoms": "Si2–Si5", "group": "SiH₃, which leaves", "length_ang": 2.352, "bond_order": 0.94, "charge": 0.35}, {"atoms": "Si2–O1", "group": "OH", "length_ang": 1.651, "bond_order": 0.79, "charge": -0.9, "hydrogen_bonds_accepted": 0, "angle_from_the_leaving_atom": 106}, {"atoms": "Si2–F3", "group": "F", "length_ang": 1.642, "bond_order": 0.59, "charge": -0.6, "hydrogen_bonds_accepted": 0, "angle_from_the_leaving_atom": 107}, {"atoms": "Si2–Si4", "group": "SiH₃", "length_ang": 2.356, "bond_order": 0.93, "charge": 0.33, "angle_from_the_leaving_atom": 118}], "highest_filled_eV": -9.457, "lowest_empty_eV": 0.825}, "etchant_with_its_waters": {"molecules": "H₂O₂ + 3 H₂O", "highest_filled_eV": -10.452}}, "mechanism": "oxidation in several steps", "lowest_path_found": [{"point": "the reactants' complex", "molecules": "Si₃H₇OF + H₂O₂ + 3 H₂O", "free_energy_at_25_C_kJ_per_mol": {"ωB97M-V": 22.1, "PBE0-D3(BJ)": 16.4, "r²SCAN-D4": 15.6, "LC-ωPBE-D3(BJ)": 22.1, "CCSD(T)": 25.2, "ωB97M-V in C-PCM": 22.8}, "energy_without_thermal_terms_by_ωB97M-V_kJ_per_mol": -31.6, "centre": "Si2", "centre's_charge": 1.08, "centre's_neighbours": [{"atoms": "Si2–Si5", "group": "SiH₃, which leaves", "length_ang": 2.357, "bond_order": 0.94, "charge": 0.35}, {"atoms": "Si2–O1", "group": "OH", "length_ang": 1.642, "bond_order": 0.81, "charge": -0.88, "hydrogen_bonds_accepted": 1, "angle_from_the_leaving_atom": 111}, {"atoms": "Si2–F3", "group": "F", "length_ang": 1.655, "bond_order": 0.57, "charge": -0.58, "hydrogen_bonds_accepted": 1, "angle_from_the_leaving_atom": 105}, {"atoms": "Si2–Si4", "group": "SiH₃", "length_ang": 2.353, "bond_order": 0.95, "charge": 0.36, "angle_from_the_leaving_atom": 119}]}, {"point": "saddle 1", "what": "Between the two ends of its descents, Si2–O6 forms and H21 moves from O6 to O8.", "unstable_mode_per_cm": "470i", "that_mode_mostly_changes": ["O8–H21", "O6–H21"], "free_energy_at_25_C_kJ_per_mol": {"ωB97M-V": 39.4, "PBE0-D3(BJ)": 38.1, "r²SCAN-D4": 27.4, "LC-ωPBE-D3(BJ)": 39.2, "CCSD(T)": 51.4, "ωB97M-V in C-PCM": 38.5}, "energy_without_thermal_terms_by_ωB97M-V_kJ_per_mol": -8.7, "note": "By ωB97M-V, with the thermal terms, it lies under a neighbouring minimum, and so is no barrier from that side.", "centre": "Si2", "centre's_charge": 1.1, "centre's_neighbours": [{"atoms": "Si2–Si5", "group": "SiH₃, which leaves", "length_ang": 2.361, "bond_order": 0.91, "charge": 0.32}, {"atoms": "Si2–O1", "group": "OH", "length_ang": 1.701, "bond_order": 0.68, "charge": -0.86, "hydrogen_bonds_accepted": 1, "angle_from_the_leaving_atom": 119}, {"atoms": "Si2–F3", "group": "F", "length_ang": 1.722, "bond_order": 0.48, "charge": -0.65, "hydrogen_bonds_accepted": 0, "angle_from_the_leaving_atom": 92}, {"atoms": "Si2–Si4", "group": "SiH₃", "length_ang": 2.354, "bond_order": 0.92, "charge": 0.33, "angle_from_the_leaving_atom": 123}, {"atoms": "Si2–O6", "group": "OH(O)", "length_ang": 1.993, "bond_order": 0.35, "charge": -0.44, "hydrogen_bonds_accepted": 0, "angle_from_the_leaving_atom": 87}], "other_changing_bonds": [{"atoms": "O6–H21", "length_ang": 1.191, "bond_order": 0.43}, {"atoms": "O8–H21", "length_ang": 1.227, "bond_order": 0.41}]}, {"point": "intermediate 1", "what": "an adduct", "molecules": "Si₃H₈O₃F⁻ + H₃O⁺ + 2 H₂O", "free_energy_at_25_C_kJ_per_mol": {"ωB97M-V": 53.2, "PBE0-D3(BJ)": 51.8, "r²SCAN-D4": 38.2, "LC-ωPBE-D3(BJ)": 57.7, "CCSD(T)": 66.2, "ωB97M-V in C-PCM": 56.9}, "energy_without_thermal_terms_by_ωB97M-V_kJ_per_mol": -13.8, "centre": "Si2", "centre's_charge": 1.14, "centre's_neighbours": [{"atoms": "Si2–Si5", "group": "SiH₃, which leaves", "length_ang": 2.367, "bond_order": 0.88, "charge": 0.3}, {"atoms": "Si2–O1", "group": "OH", "length_ang": 1.718, "bond_order": 0.64, "charge": -0.84, "hydrogen_bonds_accepted": 1, "angle_from_the_leaving_atom": 119}, {"atoms": "Si2–F3", "group": "F", "length_ang": 1.762, "bond_order": 0.43, "charge": -0.66, "hydrogen_bonds_accepted": 0, "angle_from_the_leaving_atom": 88}, {"atoms": "Si2–Si4", "group": "SiH₃", "length_ang": 2.36, "bond_order": 0.91, "charge": 0.3, "angle_from_the_leaving_atom": 124}, {"atoms": "Si2–O6", "group": "O(O)", "length_ang": 1.824, "bond_order": 0.49, "charge": -0.54, "hydrogen_bonds_accepted": 1, "angle_from_the_leaving_atom": 87}]}, {"point": "saddle 2", "what": "Between the two ends of its descents, Si5–O6 forms, Si2–Si5 breaks, O6–O7 breaks and H25 moves from O10 to O7.", "unstable_mode_per_cm": "496i", "that_mode_mostly_changes": ["O6–O7", "Si5–O6"], "free_energy_at_25_C_kJ_per_mol": {"ωB97M-V": 91.4, "PBE0-D3(BJ)": 75.3, "r²SCAN-D4": 35.5, "LC-ωPBE-D3(BJ)": 112.8, "CCSD(T)": 90.9, "ωB97M-V in C-PCM": 91.3}, "energy_without_thermal_terms_by_ωB97M-V_kJ_per_mol": 31.6, "centre": "Si2", "centre's_charge": 1.24, "centre's_neighbours": [{"atoms": "Si2–Si5", "group": "SiH₃, which leaves", "length_ang": 2.447, "bond_order": 0.68, "charge": 0.36}, {"atoms": "Si2–O1", "group": "OH", "length_ang": 1.703, "bond_order": 0.66, "charge": -0.85, "hydrogen_bonds_accepted": 1, "angle_from_the_leaving_atom": 124}, {"atoms": "Si2–F3", "group": "F", "length_ang": 1.717, "bond_order": 0.47, "charge": -0.64, "hydrogen_bonds_accepted": 0, "angle_from_the_leaving_atom": 86}, {"atoms": "Si2–Si4", "group": "SiH₃", "length_ang": 2.354, "bond_order": 0.9, "charge": 0.3, "angle_from_the_leaving_atom": 121}, {"atoms": "Si2–O6", "group": "O(O)", "length_ang": 1.742, "bond_order": 0.6, "charge": -0.57, "hydrogen_bonds_accepted": 1, "angle_from_the_leaving_atom": 72}], "other_changing_bonds": [{"atoms": "Si5–O6", "length_ang": 2.53, "bond_order": 0.18}, {"atoms": "O6–O7", "length_ang": 1.68, "bond_order": 0.72}, {"atoms": "O7–H25", "length_ang": 1.498, "bond_order": 0.2}, {"atoms": "O10–H25", "length_ang": 1.041, "bond_order": 0.63}]}, {"point": "the products' complex", "molecules": "Si₃H₇O₂F + 4 H₂O", "free_energy_at_25_C_kJ_per_mol": {"ωB97M-V": -530.4, "PBE0-D3(BJ)": -509.8, "r²SCAN-D4": -525.0, "LC-ωPBE-D3(BJ)": -520.8, "CCSD(T)": -535.3, "ωB97M-V in C-PCM": -533.3}, "energy_without_thermal_terms_by_ωB97M-V_kJ_per_mol": -590.3, "centre": "Si2", "centre's_charge": 1.59, "centre's_neighbours": [{"atoms": "Si2–Si5", "group": "SiH₃(O), which leaves", "length_ang": 3.191, "bond_order": 0, "charge": 1.04}, {"atoms": "Si2–O1", "group": "OH", "length_ang": 1.629, "bond_order": 0.78, "charge": -0.91, "hydrogen_bonds_accepted": 1}, {"atoms": "Si2–F3", "group": "F", "length_ang": 1.626, "bond_order": 0.61, "charge": -0.59, "hydrogen_bonds_accepted": 0}, {"atoms": "Si2–Si4", "group": "SiH₃", "length_ang": 2.34, "bond_order": 0.91, "charge": 0.3}, {"atoms": "Si2–O6", "group": "O(Si)", "length_ang": 1.621, "bond_order": 0.75, "charge": -1.01, "hydrogen_bonds_accepted": 0}]}], "barrier": {"at_25_C_kJ_per_mol": {"ωB97M-V": 91.4, "PBE0-D3(BJ)": 75.3, "r²SCAN-D4": 38.2, "LC-ωPBE-D3(BJ)": 112.8, "CCSD(T)": 90.9, "ωB97M-V in C-PCM": 91.3}, "range_over_the_methods_kJ_per_mol": 74.6, "that_range_as_percent_of_ωB97M-V's_barrier": 82, "by_ωB97M-V_it_runs": "from the separate reactants to saddle 2", "its_parts_by_ωB97M-V_kJ_per_mol": {"energy_in_a_vacuum": -15.1, "the_continuum": 46.7, "zero_point_energy": 2.9, "thermal_enthalpy": -3.7, "minus_T_times_entropy": 60.6}, "the_same_rise_by_the_structures'_B3LYP-D4_kJ_per_mol": 70.9}, "rates": [{"celsius": 25, "barrier_by_ωB97M-V_kJ_per_mol": 91.4, "log10_of_the_rate_per_second_with_1_mol_per_L_of_etchant": {"ωB97M-V": -3.2, "PBE0-D3(BJ)": -0.4, "r²SCAN-D4": 6.1, "LC-ωPBE-D3(BJ)": -7.0, "CCSD(T)": -3.1, "ωB97M-V in C-PCM": -3.2}, "log10_of_the_dilute_rate_constant_from_the_separate_reactants_by_ωB97M-V_L_per_mol_s": -3.2}, {"celsius": 80, "barrier_by_ωB97M-V_kJ_per_mol": 103.0, "log10_of_the_rate_per_second_with_1_mol_per_L_of_etchant": {"ωB97M-V": -2.4, "PBE0-D3(BJ)": 0.0, "r²SCAN-D4": 5.5, "LC-ωPBE-D3(BJ)": -5.5, "CCSD(T)": -2.3, "ωB97M-V in C-PCM": -2.3}}], "net_reaction": {"about": "That bond's reaction with the neutral reagent, between separate molecules in the continuum with no explicit water, each at 1 mol/L but for water, which is pure. The path's own products may differ from these, as by taking up water. Against eight measured equilibria, ωB97M-V's net reactions are 28 kJ/mol (109%) too favourable for the four in which HF replaces a borate's OH, and 6 (47%) off on average for the rest.", "smiles": "OO + O[Si](F)([SiH3])[SiH3] >> O + O[Si](F)([SiH3])O[SiH3]", "free_energy_at_25_C_kJ_per_mol": {"ωB97M-V": -547.4, "PBE0-D3(BJ)": -520.7, "r²SCAN-D4": -536.7, "LC-ωPBE-D3(BJ)": -535.6, "CCSD(T)": -557.9, "ωB97M-V in C-PCM": -549.8}, "energy_without_thermal_terms_by_ωB97M-V_kJ_per_mol": -563.2}, "other_saddles_or_held_points": {"about": "These are the structures' own B3LYP-D4 energies, with no thermal terms, above the reactants' complex. None is on the paths above.", "list": [{"between": ["intermediate 1", "an adduct"], "is_a_saddle": true, "energy_kJ_per_mol": 37.6, "changing_bonds_ang": ["O–H 1.26", "O–H 1.16"]}, {"between": ["the products' complex", "an adduct"], "is_a_saddle": true, "energy_kJ_per_mol": 60.3, "changing_bonds_ang": ["O–H 1.04", "Si–Si 2.46", "Si–O 2.36", "O–O 1.69", "O–H 1.68", "O–H 1.49"]}]}, "starts_in_the_search": 8467, "series": ["Si(SiH₃)–SiH₃, with OH or F on the centre, in which what changes is the number of F groups on the centre", "Si(SiH₃)(OH)F–SiH₃ with each etchant"], "structures_ang": {"the separate cluster": ["O -1.925 -0.718 -0.104", "Si -0.412 -0.318 0.420", "F -0.240 -0.912 1.942", "Si 1.274 -1.347 -0.865", "Si -0.377 2.029 0.583", "H -2.116 -1.623 -0.398", "H 1.054 -2.817 -0.905", "H 1.236 -0.808 -2.249", "H 2.605 -1.066 -0.268", "H -0.542 2.619 -0.770", "H -1.482 2.493 1.462", "H 0.923 2.468 1.152"], "the reactants' complex": ["O 0.444 -0.647 0.635", "Si 1.327 0.202 -0.460", "F 0.262 0.894 -1.521", "Si 2.344 1.988 0.684", "Si 2.678 -1.221 -1.766", "O -1.363 0.582 2.254", "O -2.503 0.700 1.383", "O -1.732 2.614 -0.324", "O -3.146 -1.669 0.109", "O -0.731 -2.873 -0.020", "H 0.039 -1.538 0.370", "H 1.302 2.795 1.372", "H 3.076 2.850 -0.279", "H 3.301 1.457 1.688", "H 1.836 -2.283 -2.378", "H 3.347 -0.443 -2.840", "H 3.709 -1.850 -0.902", "H -0.701 0.097 1.694", "H -2.246 1.445 0.765", "H -1.078 2.160 -0.884", "H -1.228 3.311 0.125", "H -3.801 -2.107 0.674", "H -2.926 -0.827 0.576", "H -0.548 -3.115 -0.941", "H -1.661 -2.522 -0.016"], "saddle 1": ["O 1.697 0.621 0.020", "Si 0.524 1.236 -1.046", "F 1.696 1.818 -2.165", "Si -0.338 3.378 -0.583", "Si -0.437 -0.206 -2.650", "O -0.766 0.464 0.262", "O -0.527 0.953 1.601", "O -0.834 -1.929 0.595", "O -1.739 -2.363 3.072", "O 1.808 -2.113 0.436", "H 2.596 0.942 -0.156", "H -1.712 3.365 -0.015", "H -0.376 4.187 -1.833", "H 0.546 4.103 0.374", "H -0.712 0.569 -3.890", "H 0.539 -1.278 -2.996", "H -1.704 -0.860 -2.230", "H 0.139 -2.165 0.561", "H 0.439 0.814 1.693", "H -1.149 -2.117 1.524", "H -0.830 -0.715 0.417", "H -1.563 -3.255 3.411", "H -1.307 -1.769 3.706", "H 1.870 -1.143 0.262", "H 2.139 -2.538 -0.370"], "intermediate 1": ["O 1.530 -0.392 0.259", "Si 0.865 0.710 -0.880", "F 2.460 0.898 -1.606", "Si 0.836 2.986 -0.258", "Si 0.085 -0.102 -2.962", "O -0.812 0.382 -0.242", "O -0.991 0.866 1.128", "O -0.800 -1.019 3.157", "O -1.689 -2.178 -0.273", "O 0.327 -2.378 1.292", "H 2.491 -0.494 0.180", "H 1.543 3.216 1.036", "H -0.533 3.558 -0.115", "H 1.542 3.825 -1.269", "H 0.297 0.946 -4.003", "H 0.891 -1.286 -3.380", "H -1.348 -0.499 -3.036", "H -0.931 -0.270 2.528", "H -1.793 1.411 1.044", "H -0.223 -0.673 3.856", "H -2.546 -2.289 0.167", "H -1.523 -1.199 -0.304", "H -0.492 -2.462 0.678", "H 0.871 -1.610 0.862", "H -0.055 -1.949 2.139"], "saddle 2": ["O 1.562 -0.580 -0.505", "Si 0.909 0.967 -0.788", "F 1.837 1.180 -2.217", "Si 1.910 2.684 0.473", "Si -1.051 1.401 -2.188", "O -0.512 0.728 0.190", "O -0.282 0.465 1.834", "O -1.013 -3.438 1.089", "O -2.213 -1.458 -0.270", "O 0.843 -1.775 1.644", "H 2.369 -0.790 -1.000", "H 2.570 2.152 1.698", "H 0.892 3.677 0.916", "H 2.949 3.425 -0.295", "H -0.797 2.766 -2.732", "H -0.992 0.435 -3.322", "H -2.432 1.390 -1.651", "H -0.750 -4.140 0.473", "H -1.218 0.475 2.098", "H -1.553 -2.795 0.552", "H -1.628 -0.689 -0.080", "H -3.096 -1.181 0.017", "H 0.147 -2.507 1.433", "H 1.243 -1.479 0.757", "H 0.305 -0.913 1.873"], "the products' complex": ["O 1.420 -0.715 -0.677", "Si 0.504 0.052 -1.784", "F 1.383 0.173 -3.148", "Si -0.180 2.204 -1.169", "Si -2.164 -1.693 -1.900", "O -0.738 -0.911 -2.178", "O 0.677 1.560 2.518", "O -1.321 -0.212 1.959", "O 2.769 0.677 1.061", "O -0.007 -2.421 0.980", "H 1.988 -0.173 -0.037", "H -1.222 2.101 -0.117", "H -0.752 2.893 -2.354", "H 0.972 2.985 -0.654", "H -2.809 -1.134 -0.688", "H -3.038 -1.489 -3.077", "H -1.898 -3.137 -1.714", "H -0.063 0.925 2.334", "H 0.814 1.519 3.477", "H -0.889 -1.037 1.625", "H -1.854 0.109 1.215", "H 2.041 1.046 1.631", "H 3.201 1.448 0.663", "H 0.606 -1.924 0.392", "H 0.561 -2.843 1.642"]}, "run_times": ["search by a learned potential (OrbMol-v2) plus a model of solvation (25 atoms): 788 s on 32 vCPUs (AMD EPYC).", "convergence of saddles, with the descents to their ends, by B3LYP-D4 in C-PCM water, in PySCF, 5 runs (25 atoms): 383 to 1,220 s each on 8 vCPUs (AMD EPYC, Intel Xeon).", "relaxation of the lowest candidates by B3LYP-D4 in C-PCM water, in PySCF, 3 runs (25 atoms): 362 to 617 s each on 8 vCPUs (AMD EPYC, Intel Xeon).", "vibrations by B3LYP-D4 in C-PCM water, in PySCF, 6 runs (13 to 25 atoms): 105 to 1,033 s each on 16 vCPUs (AMD EPYC, Intel Xeon).", "def2-TZVPD single points in PySCF, in four functionals in SMD water, and in ωB97M-V also in C-PCM and a vacuum, 13 runs (3 to 25 atoms): 18 to 1,004 s each on 4 vCPUs (AMD EPYC, Intel Xeon).", "search by a learned potential (OrbMol-v2) plus a model of solvation, 3 runs (12 to 13 atoms): 73 to 121 s each on 16 vCPUs (AMD EPYC, Intel Xeon).", "relaxation of the lowest candidates by B3LYP-D4 in C-PCM water, in PySCF, 5 runs (3 to 13 atoms): 17 to 179 s each on 4 vCPUs (AMD EPYC).", "vibrations by B3LYP-D4 in C-PCM water, in PySCF, 4 runs (3 to 13 atoms): 7 to 212 s each on 4 vCPUs (AMD EPYC, Intel Xeon).", "search by a learned potential (OrbMol-v2) plus a model of solvation, 2 runs (3 to 4 atoms): 10 to 60 s each on 4 vCPUs (AMD EPYC)."]}